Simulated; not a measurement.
{"formula": "Ag2Sn3Te4", "space_group": "C2/m", "property": "spin–orbit splittings at the band edges", "method": {"name": "r²SCAN with spin–orbit coupling", "program": "dft", "known_error": "In our tests on 11 semiconductors with no atom heavier than tellurium, r²SCAN's split-off energies were typically 5% under the measured ones (in Carrier and Wei, arXiv:cond-mat/0403409), while its gaps are usually too narrow, and its spin splittings have had only one test against measurement (Sakano et al., arXiv:1205.3005)."}, "notes": ["The bands, and so the gap, were made self-consistent with spin–orbit coupling, with no atom moved.", "The crystal has an inversion, which with time reversal keeps every level twofold, so no band's spins are split.", "Coordinates of k are in the reciprocal axes of the conventional cell.", "The remaining notes are on the crystal's structure and ground state.", "r²SCAN+rVV10 puts Cu's and Ag's filled d levels too high, so such a compound's gap is typically 0.6 to 1.1 eV too narrow, and can close."], "values": {"r²SCAN_gap_without_the_coupling_eV": 0.26, "r²SCAN_gap_with_the_coupling_eV": 0.19, "valence_top_at": "zone-boundary point k = (1, 0, −0.5)", "conduction_bottom_at": "zone-boundary point k = (0, 0, 0.5)", "valence_spin_splitting_meV": 0, "valence_spin_splitting_coefficient_α_eV_Å": 0, "conduction_spin_splitting_meV": 0, "conduction_spin_splitting_coefficient_α_eV_Å": 0}, "structure": {"cell": {"a": 14.663, "b": 4.528, "c": 9.91, "beta": 127.74}, "sites": [["Ag", "4i", 0.3107, 0, 0.6074], ["Sn", "2a", 0, 0, 0], ["Sn", "4i", 0.3753, 0, 0.2546], ["Te", "4i", 0.0629, 0, 0.3665], ["Te", "4i", 0.3181, 0, 0.9083]], "relaxed_in": "r²SCAN+rVV10", "starting_structure": "a calculated one from the Alexandria database"}, "ground_state": {"method": "r²SCAN+rVV10", "program": "dft", "energy_above_hull_meV_per_atom": 41, "magnetic_order": "none"}, "notes_on_the_results": {"notes": ["Without the coupling, neither edge is a threefold level that lies clear of the other bands, so no split-off energy is given."]}, "run_times": {"this_property": ["r²SCAN single point, 2 runs (9 atoms): 8 s (40 k-points) and 17 s (160 k-points) on 4 vCPUs (AMD EPYC).", "r²SCAN single point with band energies (9 atoms, 108 k-points, bands at 156 k-points): 16 s on 16 vCPUs (AMD EPYC).", "r²SCAN single point with band energies (9 atoms, 108 k-points, bands at 35 k-points): 19 s on 4 vCPUs (AMD EPYC).", "r²SCAN+SOC single point with band energies (9 atoms, 60 k-points, with a search for the band edges over many further k-points): 18 s on 16 vCPUs (AMD EPYC).", "Together these used 12 vCPU-minutes."]}}